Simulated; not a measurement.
{"formula": "AgZn", "space_group": "I4_1/amd", "property": "electric field gradients and quadrupole couplings", "method": {"name": "r²SCAN", "program": "dft", "known_error": "In our tests on 74 crystals, 83 quadrupole couplings of various elements lay typically 10% from the measured ones, and within 25% four times in five, though small ones can be far off."}, "notes": ["The gradients are for atoms at rest. Vzz is the tensor's principal value of largest size. A coupling is the size of eQVzz/h, for the isotope's tabulated quadrupole moment Q (Stone, IAEA, INDC(NDS)-0833, 2021)."], "caution": "Some of these results are doubtful; see the notes after them.", "values": {"sites": {"Ag": {"Vzz_1e21_V_per_m2": -3.52, "asymmetry": 0.0}, "Zn": {"Vzz_1e21_V_per_m2": 0.79, "asymmetry": 0.0, "Vzz_axis": "along c", "isotope": "67Zn", "quadrupole_coupling_size_MHz": 2.33, "highest_NQR_line_MHz": 0.7}}}, "structure": {"origin_choice": 2, "cell": {"a": 3.843, "c": 8.448}, "sites": [["Ag", "4a", 0, 0.75, 0.125], ["Zn", "4b", 0, 0.25, 0.375]], "relaxed_in": "r²SCAN", "starting_structure": "a calculated one from the Alexandria database"}, "ground_state": {"method": "r²SCAN", "program": "dft", "energy_above_hull_meV_per_atom": 17, "magnetic_order": "none"}, "notes_on_the_results": {"notes": ["At Ag, a coarser mesh of k-points may change the gradient by up to a quarter, or by 0.04 × 10²¹ V/m² where it is small.", "The remaining notes are on the crystal's structure and ground state.", "Another structure of this formula, one from the Materials Project in space group Pm, lies 8 meV per atom below the crystal."]}, "run_times": {"this_property": ["r²SCAN single point with electric field gradients (4 atoms, 16,200 k-points): 10 s on 16 vCPUs (AMD EPYC).", "r²SCAN single point with electric field gradients (4 atoms, 6,615 k-points): 27 s on 4 vCPUs (Intel Xeon).", "Together these used 4.5 vCPU-minutes."]}}